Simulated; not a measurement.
{"formula": "NiIrZnGa", "space_group": "F-43m", "property": "magnetocrystalline anisotropy and orbital moments", "method": {"name": "r²SCAN with spin–orbit coupling, by second variation with a local stand-in for r²SCAN's exchange–correlation kernel in the spins' response", "program": "dft", "known_error": "We haven't tested its orbital moments against measurements."}, "notes": ["Orbital moments are means over a site's atoms, within atomic spheres, in second variation, and positive where parallel to the atom's spin.", "The finest k-mesh has 729 points, with 42 empty bands and a smearing of 0.1 eV."], "caution": "The crystal's structure or ground state is in some doubt; see the notes after the results.", "structure": {"cell": {"a": 5.903}, "sites": [["Ni", "4a", 0, 0, 0], ["Ir", "4b", 0.5, 0.5, 0.5], ["Zn", "4c", 0.25, 0.25, 0.25], ["Ga", "4d", 0.75, 0.75, 0.75]], "relaxed_in": "r²SCAN", "starting_structure": "a calculated one from the Alexandria database"}, "values": {"anisotropy_constant_MJ_per_m3": null, "spin_magnetisation_T": 0.07, "orbital_moments_μB": {"spins along a": {"Ni": 0.015, "Ir": 0.009}}}, "ground_state": {"method": "r²SCAN", "program": "dft", "energy_above_hull_meV_per_atom": 10, "magnetic_order": "ferromagnetic", "kind_of_order_is_decided_in_this_method": false}, "notes_on_the_results": {"notes": ["Spin–orbit coupling is added to the collinear state by second variation. In r²SCAN the spin moments within atomic spheres are Ni 0.28, Ir 0.08 μB.", "The crystal and its order are cubic, so to second order in the coupling no direction is favoured. The fourth-order constant that is left isn't calculated. In a metal it is usually some hundredths of a MJ/m³, but can be much more where an atom has a large orbital moment.", "The remaining notes are on the crystal's structure and ground state.", "The magnetic order is undecided, since the lowest states are too close to rank with confidence. DFT often gives a metal weak moments that the real one lacks, so this one's may not be real."]}, "run_times": {"this_property": ["r²SCAN single point with force-theorem magnetic anisotropy (4 atoms, 9×9×9 k-mesh, spin-polarised): 35 s on 4 vCPUs (AMD EPYC)."]}}